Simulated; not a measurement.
{"formula": "Ti5Se4", "space_group": "I4/m", "property": "phonon-limited electrical resistivity", "method": {"name": "An attempt at harmonic phonons and their coupling to each spin's electrons by linear response in PBEsol, without spin–orbit coupling", "program": "dft", "known_error": "It leaves out magnons and disorder of the spins, and in our tests it gave 0.24 to 0.79 times the measured resistivities of seven magnets that are ordered at 300 K, and Fe's current a polarisation of 21%, against 77% measured in a film (arXiv:2412.20531)."}, "notes": ["It's in PBEsol since the DFT code's linear response in r²SCAN doesn't take magnets."], "caution": "The crystal's structure or ground state is in some doubt; see the notes after the results.", "values": {"resistivity_300K_microohm_cm": null}, "structure": {"cell": {"a": 9.73, "c": 3.509}, "sites": [["Ti", "2a", 0, 0, 0], ["Ti", "8h", 0.3064, 0.3761, 0], ["Se", "8h", 0.0607, 0.2702, 0]], "relaxed_in": "r²SCAN", "starting_structure": "a calculated one from the Materials Project"}, "ground_state": {"method": "r²SCAN", "program": "dft", "energy_above_hull_meV_per_atom": 0, "magnetic_order": "antiferromagnetic", "kind_of_order_is_decided_in_this_method": false}, "notes_on_the_results": {"notes": ["No value is given. PBEsol loses its moments, so the response would be of another state than the ground state's. Either state may be the real one.", "The remaining notes are on the crystal's structure and ground state.", "The magnetic order is undecided, since the lowest states are too close to rank with confidence. Only some starts reach its moments, and DFT often gives such a metal moments that the real one lacks, so this one's may not be real.", "In its magnetic order, a distortion strains the crystal by up to 1.4% and shifts atoms by up to 0.05 Å, which is averaged out in the structure that is given."]}, "run_times": {"this_property": ["PBEsol single point (18 atoms, 36 k-points, spin-polarised): 29 s on 4 vCPUs (AMD EPYC).", "PBEsol single point, 2 runs (18 atoms, 324 k-points): 22 s and 55 s (spin-polarised) on 16 vCPUs (AMD EPYC).", "PBEsol relaxation (18 atoms, 140 k-points, 7 steps): 26 s on 16 vCPUs (AMD EPYC).", "Together these used 29 vCPU-minutes."]}}